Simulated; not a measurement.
{"formula": "CaIr3Ge7", "space_group": "R-3c", "property": "orbital make-up of the electronic states", "method": {"name": "r²SCAN, with Löwdin's projections of the states", "program": "our DFT code", "known_error": "In our tests on 61 crystals, our DFT code and VASP agreed within 0.05 eV on a centre and 1 point on a share nine times in ten, but another choice of orbitals often changes a share by 10 to 60% of itself, and typically moves a centre by 0.1 eV, or by 0.3 for an early metal's d and 0.7 for a metal's p."}, "notes": ["Our DFT code projects the states on free atoms' orbitals, made orthogonal by Löwdin's method, and our own script averages over energy, so counts and shares are approximate.", "A shell's centre is the mean energy of the middle 80% of its filled states, over all its element's atoms, and its marks are the means around their 10% and 90% points. Its count includes its share of the bonds, so a formally empty shell has one too.", "Energies are from the Fermi level, and states are counted down to −12 eV, or −17 for Ge 4s and Ge 4p. A shell may have gaps between its marks, so its centre is a mean and needn't be a level. Weight in a distant band can pull a mark far out, and the centre too.", "Densities of states are of both spins, and are converged to about 5%, except beside narrow peaks and in dips. Those at the Fermi level are averaged over about 0.1 eV, so beside a steep edge they take in its tail.", "The rest of the states lies in shells that aren't named, such as most elements' outer s, or in no orbital, as between the atoms. Most metals' empty p shells aren't projected on, so their neighbours' counts and shares take in part of that weight.", "The empty d shell of Ca is projected on for the shares, and not for the counts.", "The d shell of Ca is wide enough to take in part of the neighbours' states, so its weight at the Fermi level can be too high.", "These states are calculated without spin–orbit coupling, which would split Ir 5d."], "values": {"filled_shells": {"Ir 5d": {"electrons_per_atom": 8.1, "centre_eV": -3.09, "lower_mark_eV": -5.8, "upper_mark_eV": -1.3}, "Ge 4s": {"electrons_per_atom": 1.5, "centre_eV": -8.56, "lower_mark_eV": -12.1, "upper_mark_eV": -2.6}, "Ge 4p": {"electrons_per_atom": 2.7, "centre_eV": -4.02, "lower_mark_eV": -9.4, "upper_mark_eV": -0.8}}, "states_at_the_fermi_level_per_eV_per_atom": 0.26, "mean_states_per_eV_per_atom_in_ranges_from_the_fermi_level": {"−1.5 to 0 eV": 0.47, "−0.3 to 0 eV": 0.4, "0 to 0.3 eV": 0.16, "0 to 1.5 eV": 0.15}, "shares_at_the_fermi_level_percent": {"Ge 4p": 54, "Ir 5d": 23, "Ge 4s": 9, "Ca 3d": 6, "the rest": 8}, "states_at_the_fermi_level_per_eV_per_atom_of_its_element": {"Ca 3d": 0.17, "Ir 5d": 0.22, "Ge 4s": 0.036, "Ge 4p": 0.22}}, "structure": {"cell": {"a": 7.88, "c": 20.738}, "sites": [["Ca", "6b", 0, 0, 0], ["Ir", "18e", 0.3188, 0, 0.25], ["Ge", "6a", 0, 0, 0.25], ["Ge", "36f", 0.0146, 0.2087, 0.1361]], "relaxed_in": "r²SCAN", "starting_structure": "a calculated one from the Alexandria database"}, "ground_state": {"method": "r²SCAN", "program": "our DFT code", "energy_above_hull_meV_per_atom": 0, "magnetic_order": "none"}, "notes_on_the_results": {"notes": ["Within 1.5 eV of the Fermi level the density of states, per eV and atom and averaged over about 0.1 eV, is highest (0.64) at the lower end of that range. Within 1.5 eV of the Fermi level it is lowest (0.028) at +0.85 eV."]}, "run_times": {"this_property": ["Our DFT code, r²SCAN single point with density of states, 2 runs (22 atoms, 6×6×6 k-mesh, 10×10×10 k-mesh for the density of states): 75 s to 2.7 min each on 16 vCPUs (Intel Xeon).", "Of these, the runs added for the analysis of the shells (methods run: r²SCAN) used 20 vCPU-minutes.", "Of these, the runs added for the analysis of the Fermi level (methods run: r²SCAN) used 44 vCPU-minutes.", "A calculation may also rest on runs that weren't added for it."]}}